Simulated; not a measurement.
{"formula": "V5FeRu6", "space_group": "Cmmm", "property": "orbital make-up of the electronic states", "method": {"name": "r²SCAN, with Löwdin's projections of the states", "program": "our DFT code", "known_error": "In our tests on 61 crystals, our DFT code and VASP agreed within 0.05 eV on a centre and 1 point on a share nine times in ten, but another choice of orbitals often changes a share by 10 to 60% of itself, and typically moves a centre by 0.1 eV, or by 0.3 for an early metal's d and 0.7 for a metal's p."}, "notes": ["Our DFT code projects the states on free atoms' orbitals, made orthogonal by Löwdin's method, and our own script averages over energy, so counts and shares are approximate.", "A shell's centre is the mean energy of the middle 80% of its filled states, over all its element's atoms, and its marks are the means around their 10% and 90% points. Its count includes its share of the bonds, so a formally empty shell has one too.", "Energies are from the Fermi level, and states are counted down to −12 eV, or −17 for V 3d. A shell may have gaps between its marks, so its centre is a mean and needn't be a level. Weight in a distant band can pull a mark far out, and the centre too.", "Densities of states are of both spins, and are converged to about 5%, except beside narrow peaks and in dips. Those at the Fermi level are averaged over about 0.1 eV, so beside a steep edge they take in its tail.", "The rest of the states lies in shells that aren't named, such as most elements' outer s, or in no orbital, as between the atoms. Most metals' empty p shells aren't projected on, so their neighbours' counts and shares take in part of that weight.", "The remaining notes are on the crystal's structure and ground state.", "r²SCAN puts the magnetic metals Cr, Fe and Co too low in energy beside many of their compounds, so one that has been made can seem unstable, most of all where that element is among its competing phases.", "r²SCAN can give a metal moments that are too large, or that the real one lacks, and can choose the wrong order."], "caution": "The crystal's structure or ground state is in some doubt; see the notes after the results.", "values": {"filled_shells": {"V 3d": {"electrons_per_atom": 3.8, "centre_eV": -2.78, "lower_mark_eV": -5.0, "upper_mark_eV": -0.4}, "Fe 3d": {"electrons_per_atom": 6.4, "centre_eV": -3.79, "lower_mark_eV": -5.5, "upper_mark_eV": -1.1}, "Ru 4d": {"electrons_per_atom": 7.3, "centre_eV": -3.48, "lower_mark_eV": -5.3, "upper_mark_eV": -1.6}}, "states_at_the_fermi_level_per_eV_per_atom": 0.89, "mean_states_per_eV_per_atom_in_ranges_from_the_fermi_level": {"−1.5 to 0 eV": 0.6, "−0.3 to 0 eV": 0.81, "0 to 0.3 eV": 0.96, "0 to 1.5 eV": 1.74}, "shares_at_the_fermi_level_percent": {"V 3d": 60, "Ru 4d": 24, "Fe 3d": 10, "the rest": 5}, "states_at_the_fermi_level_per_eV_per_atom_of_its_element": {"V 3d": 1.28, "Fe 3d": 1.08, "Ru 4d": 0.43}}, "structure": {"cell": {"a": 4.228, "b": 12.679, "c": 5.98}, "sites": [["V", "2a", 0, 0, 0], ["V", "4i", 0, 0.3335, 0], ["V", "4j", 0, 0.338, 0.5], ["Fe", "2d", 0, 0, 0.5], ["Ru", "4l", 0, 0.5, 0.2478], ["Ru", "8n", 0, 0.1691, 0.2515]], "relaxed_in": "r²SCAN", "starting_structure": "a calculated one from the Alexandria database"}, "ground_state": {"method": "r²SCAN", "program": "our DFT code", "energy_above_hull_meV_per_atom": 14, "magnetic_order": "ferrimagnetic", "kind_of_order_is_decided_in_this_method": false}, "notes_on_the_results": {"notes": ["Within 1.5 eV of the Fermi level the density of states, per eV and atom and averaged over about 0.1 eV, is highest (2.28) at +0.85 eV. Within 1.5 eV of the Fermi level it is lowest (0.36) at −0.75 eV.", "The remaining notes are on the crystal's structure and ground state.", "The magnetic order is undecided, since the lowest states are too close to rank with confidence."]}, "run_times": {"this_property": ["Our DFT code, r²SCAN single point with density of states (12 atoms, 486 k-points, 2,816-point k-mesh for the density of states, spin-polarised): 1.8 min on 16 vCPUs (AMD EPYC)."]}}